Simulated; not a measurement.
{"formula": "BaAu4Ge3", "space_group": "P4/mmm", "property": "orbital make-up of the electronic states", "method": {"name": "r²SCAN, with Löwdin's projections of the states", "program": "our DFT code", "known_error": "In our tests on 61 crystals, our DFT code and VASP agreed within 0.05 eV on a centre and 1 point on a share nine times in ten, but another choice of orbitals often changes a share by 10 to 60% of itself, and typically moves a centre by 0.1 eV, or by 0.3 for an early metal's d and 0.7 for a metal's p."}, "notes": ["Our DFT code projects the states on free atoms' orbitals, made orthogonal by Löwdin's method, and our own script averages over energy, so counts and shares are approximate.", "A shell's centre is the mean energy of the middle 80% of its filled states, over all its element's atoms, and its marks are the means around their 10% and 90% points. Its count includes its share of the bonds, so a formally empty shell has one too.", "Energies are from the Fermi level, and states are counted down to −12 eV, or −17 for Ba 5p, Ge 4s and Ge 4p. A shell may have gaps between its marks, so its centre is a mean and needn't be a level. Weight in a distant band can pull a mark far out, and the centre too.", "Densities of states are of both spins, and are converged to about 5%, except beside narrow peaks and in dips. Those at the Fermi level are averaged over about 0.1 eV, so beside a steep edge they take in its tail.", "The rest of the states lies in shells that aren't named, such as most elements' outer s, or in no orbital, as between the atoms. Most metals' empty p shells aren't projected on, so their neighbours' counts and shares take in part of that weight.", "The empty d shell of Ba is projected on for the shares, and not for the counts.", "The d shell of Ba is wide enough to take in part of the neighbours' states, so its weight at the Fermi level can be too high.", "These states are calculated without spin–orbit coupling, which would split Au 5d and Ba 5p."], "values": {"filled_shells": {"Ba 5p": {"electrons_per_atom": 6.0, "centre_eV": -13.45, "lower_mark_eV": -13.6, "upper_mark_eV": -12.2}, "Au 5d": {"electrons_per_atom": 9.7, "centre_eV": -4.68, "lower_mark_eV": -5.9, "upper_mark_eV": -3.1}, "Ge 4s": {"electrons_per_atom": 1.7, "centre_eV": -8.52, "lower_mark_eV": -10.5, "upper_mark_eV": -1.9}, "Ge 4p": {"electrons_per_atom": 3.1, "centre_eV": -3.41, "lower_mark_eV": -6.7, "upper_mark_eV": -0.5}}, "states_at_the_fermi_level_per_eV_per_atom": 0.41, "mean_states_per_eV_per_atom_in_ranges_from_the_fermi_level": {"−1.5 to 0 eV": 0.41, "−0.3 to 0 eV": 0.44, "0 to 0.3 eV": 0.38, "0 to 1.5 eV": 0.31}, "shares_at_the_fermi_level_percent": {"Ge 4p": 49, "Au 5d": 18, "Ba 5d": 12, "Ge 4s": 8, "the rest": 13}, "states_at_the_fermi_level_per_eV_per_atom_of_its_element": {"Ba 5d": 0.41, "Au 5d": 0.14, "Ge 4s": 0.086, "Ge 4p": 0.53}}, "structure": {"cell": {"a": 4.608, "c": 8.154}, "sites": [["Ba", "1a", 0, 0, 0], ["Au", "4i", 0, 0.5, 0.3196], ["Ge", "1b", 0, 0, 0.5], ["Ge", "2h", 0.5, 0.5, 0.1652]], "relaxed_in": "r²SCAN", "starting_structure": "a calculated one from the Alexandria database"}, "ground_state": {"method": "r²SCAN", "program": "our DFT code", "energy_above_hull_meV_per_atom": 89, "magnetic_order": "none"}, "notes_on_the_results": {"notes": ["Within 1.5 eV of the Fermi level the density of states, per eV and atom and averaged over about 0.1 eV, is highest (0.47) at −1.00 eV. Within 1.5 eV of the Fermi level it is lowest (0.21) at +1.25 eV."]}, "run_times": {"this_property": ["Our DFT code, r²SCAN single point with density of states, 2 runs (8 atoms, 320 k-points, 1,568-point k-mesh for the density of states): 15 s each on 16 vCPUs (AMD EPYC).", "Of these, the runs added for the analysis of the shells (methods run: r²SCAN) used 4.0 vCPU-minutes.", "Of these, the runs added for the analysis of the Fermi level (methods run: r²SCAN) used 4.0 vCPU-minutes.", "A calculation may also rest on runs that weren't added for it."]}}